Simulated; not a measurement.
{"material": "NiAl(110) on YAlO₃(100) (orthorhombic perovskite structure)", "family": "metal films on oxides and halides", "design": {"metal": "NiAl(110)", "substrate": "YAlO3(100)"}, "interface": "NiAl(110) on YAlO₃(100) (orthorhombic perovskite structure)", "metal_structure": "caesium chloride", "model": "A clean film on a clean face, at 0 K. It is strained to a common cell with at least six of its atoms to a layer, and never to a smaller one or a multiple of that, even where the two lattices match, so it usually meets the face at many different sites. The work of adhesion is the work to part them, or twice the metal's surface energy if that is less. The contact angle follows from it by the Young–Dupré equation.", "method": "r²SCAN+rVV10 with PAW at 450 eV, in the DFT code. The learned potential PET-MAD searched for the face's reconstruction and the film's placing, and DFT relaxed the lowest that it found, with the ceramic's lower half held and the film's outer layers rigid. There is no dipole correction. Each material's crystal and surface energy, and an insulator's band edges, were calculated once beforehand, and aren't among this design's timed runs.", "check_against_measurements": {"summary": "The work of adhesion was compared with published wetting, mostly read at second hand (Harding 1970, Ogino 1973, Li 1992, Gladkikh 2015, and others). Nearly all is of liquid drops, whose works were divided by 0.78, the median ratio of the liquids' measured tensions to the calculated surface energies. On 46 pairs, changes were 0.73 J/m² off, against 0.84 for predicting none, but changes of substrate alone were no better than predicting none, and Fe, Co and Ni on silica came out about 1 J/m² too low. So the least change is supported only for a change of metal. A single contact angle, fitted to all pairs, does better, at 0.60. Pairs that reacted in the laboratory were left out, though some are allowed here, such as Ti on MgO. The angle was not scored, and the height and the barrier are unchecked. Three pairs that were found later, on Y₂O₃ and BaTiO₃, were missed by 0.4 to 0.6 J/m², and leave those figures nearly as they are. Only 16 of the listed crystals were compared, so the rest are unchecked, as are films of Sb, Bi and compounds.", "properties": {"work of adhesion": {"bar": "missed, with an error in a change of 0.73 J/m² where at most 0.45 was allowed, and 73% of signs right where 80% were needed", "least_change_taken_as_resolved": "0.8 J/m²"}}, "failed": {"a work of adhesion's change between two substrates": "an error in a change of 0.68 J/m², against a bar of 0.45 and 0.60 for predicting no change"}}, "known_limit": "The work to part is the strained film's, while the metal's surface energy is the unstrained one. The contact angle, the cap on the work of adhesion and any interface energy therefore mix the two, and may be biased where the strain changes the film's area by over 5%, as it does in this cell. The size of that bias wasn't calculated.", "warnings": ["The film is perfectly ordered, and none of its elements is let gather at a face. Its contact angle is only formal."], "work_of_adhesion_J_per_m2": 1.47, "work_to_part_J_per_m2": 1.47, "work_to_part_before_sides_relax_J_per_m2": 2.04, "work_to_part_by_PET_MAD_J_per_m2": 1.09, "given_back_as_sides_relax_J_per_m2": {"film": 0.16, "ceramic": 0.42}, "contact_angle_degrees": 105, "metal_surface_energy_J_per_m2": 2.0, "ceramic_surface_energy_mean_of_both_faces_J_per_m2": 1.93, "first_layer_above_highest_ceramic_atom_angstrom": 1.89, "first_layer_to_nearest_ceramic_atom": {"Al–O": {"least_angstrom": 1.84, "mean_angstrom": 2.33, "film_atoms": 3, "film_atoms_near_the_least": 2, "near_means_within_angstrom": 0.35}, "Al–Y": {"least_angstrom": 3.14, "mean_angstrom": 3.37, "film_atoms": 3, "film_atoms_near_the_least": 2, "near_means_within_angstrom": 0.35}, "Al–Al": {"least_angstrom": 3.01, "mean_angstrom": 3.46, "film_atoms": 3, "film_atoms_near_the_least": 1, "near_means_within_angstrom": 0.35}, "Ni–O": {"least_angstrom": 2.7, "mean_angstrom": 2.88, "film_atoms": 3, "film_atoms_near_the_least": 2, "near_means_within_angstrom": 0.35}, "Ni–Y": {"least_angstrom": 2.93, "mean_angstrom": 3.55, "film_atoms": 3, "film_atoms_near_the_least": 1, "near_means_within_angstrom": 0.35}, "Ni–Al": {"least_angstrom": 3.05, "mean_angstrom": 3.58, "film_atoms": 3, "film_atoms_near_the_least": 1, "near_means_within_angstrom": 0.35}}, "in_the_top_angstrom_of_a_cell_of_the_bare_face": "4 O, 1 Y and 2 Al", "area_angstrom2": 38.1, "film_principal_strains": [0.0519, 0.0444], "angle_as_laid_between_film_shortest_in_plane_bond_and_face_shortest_repeat_degrees": 0.0, "k_mesh": [5, 4, 1], "electron_barrier_with_HSE06_edges_eV": 3.13, "ceramic_HSE06_gap_on_its_mesh_eV": 7.38, "barrier_range_over_the_middle_atoms_eV": 0.23, "barrier_definition": "The bulk's HSE06 conduction edge, lined up on the electrostatic potential at the slab's middle atoms, less the slab's r²SCAN+rVV10 Fermi level. The range is the span of those atoms' line-ups. That span is between single sites of a thin, relaxed slab, and isn't the mean's error. In 173 test designs the innermost atoms alone moved the mean by at most about 0.25 eV.", "bulk_HSE06_and_r2SCAN_edges_seconds_on_16_CPUs": 37, "crystals": ["YAlO₃ is indexed in Pnma, with a = 5.310 Å, b = 7.362 Å, c = 5.168 Å, as DFT relaxed it. It started from the Materials Project's entry mp-3792, which PET-MAD relaxed first.", "NiAl is indexed in Pm-3m, with a = 2.857 Å, as DFT relaxed it. It started from the Crystallography Open Database's entry 9008802, which PET-MAD relaxed first."], "structure_relaxed_by_PET_MAD": {"cell_angstrom": [[0.0, 5.168, 0.0], [-7.362, 0.0, 0.0], [0.0, 0.0, 28.727]], "elements": ["O", "O", "Y", "O", "Al", "Al", "O", "Y", "O", "O", "O", "O", "Y", "O", "Al", "Al", "O", "Y", "O", "O", "O", "O", "Y", "O", "Al", "Al", "O", "Y", "O", "O", "O", "O", "Y", "O", "Al", "Al", "O", "Y", "O", "O", "Al", "Al", "Al", "Ni", "Ni", "Ni", "Al", "Al", "Al", "Ni", "Ni", "Ni", "Al", "Al", "Al", "Ni", "Ni", "Ni", "Al", "Al", "Al", "Ni", "Ni", "Ni"], "positions_angstrom": [[-7.246, 1.644, 5.5], [-3.8, 1.644, 5.5], [-1.842, 2.442, 6.146], [-5.522, 4.74, 6.19], [-7.26, 0.127, 6.499], [-3.785, 0.127, 6.499], [-1.841, 0.217, 6.425], [-5.522, 2.555, 6.552], [-3.39, 3.669, 7.439], [-0.292, 3.669, 7.439], [-4.002, 1.036, 8.054], [-7.042, 1.036, 8.054], [-1.841, 5.053, 8.748], [-5.522, 3.032, 8.93], [-7.33, 2.597, 9.038], [-3.714, 2.597, 9.038], [-1.841, 2.172, 9.087], [-5.522, 0.053, 9.427], [-0.323, 4.102, 10.169], [-3.358, 4.102, 10.169], [-7.056, 1.53, 10.696], [-3.995, 1.528, 10.7], [-1.832, 2.631, 11.389], [-5.522, 4.739, 11.667], [-0.005, -0.009, 11.771], [-3.671, -0.019, 11.745], [-1.84, 0.42, 11.882], [-5.54, 2.497, 12.066], [-3.38, 3.607, 12.782], [-0.311, 3.63, 12.825], [-3.988, 0.998, 13.443], [-7.026, 1.022, 13.443], [-1.847, 5.13, 14.131], [-5.524, 2.906, 14.344], [-0.069, 2.632, 14.397], [-3.586, 2.593, 14.309], [-1.825, 2.142, 14.426], [-5.481, 5.065, 14.812], [-0.272, 4.222, 15.464], [-3.402, 4.03, 15.408], [-10.52, 3.498, 17.156], [-7.887, 5.109, 17.14], [-12.89, 6.923, 17.356], [-10.426, 6.151, 17.354], [-8.01, 2.427, 17.341], [-12.863, 4.382, 17.614], [-11.595, 5.256, 19.296], [-9.212, 6.901, 19.25], [-14.186, 3.406, 19.262], [-9.204, 4.313, 19.115], [-14.147, 6.007, 19.294], [-11.656, 2.66, 19.28], [-10.439, 3.462, 21.207], [-7.985, 5.185, 21.207], [-12.893, 6.908, 21.207], [-10.439, 6.046, 21.207], [-7.985, 2.601, 21.207], [-12.893, 4.324, 21.207], [-11.666, 5.185, 23.227], [-9.212, 6.908, 23.227], [-14.12, 3.462, 23.227], [-9.212, 4.324, 23.227], [-14.12, 6.046, 23.227], [-11.666, 2.601, 23.227]]}, "structure_relaxed_by_DFT": {"cell_angstrom": [[0.0, 5.168, 0.0], [-7.362, 0.0, 0.0], [0.0, 0.0, 28.727]], "elements": ["O", "O", "Y", "O", "Al", "Al", "O", "Y", "O", "O", "O", "O", "Y", "O", "Al", "Al", "O", "Y", "O", "O", "O", "O", "Y", "O", "Al", "Al", "O", "Y", "O", "O", "O", "O", "Y", "O", "Al", "Al", "O", "Y", "O", "O", "Al", "Al", "Al", "Ni", "Ni", "Ni", "Al", "Al", "Al", "Ni", "Ni", "Ni", "Al", "Al", "Al", "Ni", "Ni", "Ni", "Al", "Al", "Al", "Ni", "Ni", "Ni"], "positions_angstrom": [[-7.246, 1.644, 5.5], [-3.8, 1.644, 5.5], [-1.842, 2.442, 6.146], [-5.522, 4.74, 6.19], [-7.26, 0.127, 6.499], [-3.785, 0.127, 6.499], [-1.841, 0.217, 6.425], [-5.522, 2.555, 6.552], [-3.39, 3.669, 7.439], [-0.292, 3.669, 7.439], [-4.002, 1.036, 8.054], [-7.042, 1.036, 8.054], [-1.841, 5.053, 8.748], [-5.522, 3.032, 8.93], [-7.33, 2.597, 9.038], [-3.714, 2.597, 9.038], [-1.841, 2.172, 9.087], [-5.522, 0.053, 9.427], [-0.323, 4.102, 10.169], [-3.358, 4.102, 10.169], [-7.057, 1.535, 10.672], [-3.997, 1.534, 10.675], [-1.832, 2.643, 11.411], [-5.522, 4.757, 11.648], [-0.005, 0.012, 11.763], [-3.674, -0.0, 11.737], [-1.843, 0.431, 11.854], [-5.541, 2.515, 12.046], [-3.393, 3.635, 12.761], [-0.299, 3.658, 12.795], [-3.997, 1.022, 13.405], [-7.02, 1.051, 13.395], [-1.852, 5.167, 14.128], [-5.531, 2.938, 14.301], [-0.07, 2.67, 14.349], [-3.59, 2.62, 14.268], [-1.822, 2.177, 14.325], [-5.489, 5.097, 14.778], [-0.265, 4.245, 15.428], [-3.4, 4.024, 15.398], [-10.525, 3.464, 17.13], [-7.866, 5.053, 17.12], [-12.886, 6.897, 17.349], [-10.413, 6.128, 17.348], [-8.027, 2.362, 17.328], [-12.85, 4.356, 17.611], [-11.586, 5.241, 19.271], [-9.207, 6.87, 19.23], [-14.184, 3.366, 19.222], [-9.204, 4.276, 19.084], [-14.144, 5.955, 19.277], [-11.642, 2.662, 19.261], [-10.432, 3.44, 21.164], [-7.978, 5.162, 21.164], [-12.886, 6.885, 21.164], [-10.432, 6.024, 21.164], [-7.978, 2.578, 21.164], [-12.886, 4.301, 21.164], [-11.659, 5.162, 23.185], [-9.205, 6.885, 23.185], [-14.113, 3.44, 23.185], [-9.205, 4.301, 23.185], [-14.113, 6.024, 23.185], [-11.659, 2.578, 23.185]]}, "run_times": ["search of a film's placings with PET-MAD (64 atoms): 43 s on 16 vCPUs (AMD EPYC).", "r²SCAN+rVV10 relaxation of a slab, 5 runs (24 to 64 atoms): 58 to 131 s each on 16 vCPUs (AMD EPYC, Intel Xeon).", "r²SCAN+rVV10 levels of a slab (64 atoms): 36 s on 16 vCPUs (AMD EPYC)."]}